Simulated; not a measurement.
{"formula": "RbNaB2Br8", "space_group": "R-3", "property": "refractive index and optical absorption", "method": {"name": "r²SCAN+rVV10 by independent particles, moved to HSE06's gap, without excitons, local fields, phonons or spin–orbit coupling", "program": "dft", "known_error": "In our tests on 54 crystals with direct gaps over 1.2 eV, it missed the refractive index measured below the gap by 3% on average, while Abbe numbers were about a quarter too high, and absorption near the edge was often only half the measured."}, "notes": ["The onsets rest on HSE06's gap, which is too narrow in such halides, and leave out excitons, which lower a real edge and so take back part of that error. In our tests on five, that gap lay from 1.5 eV under the measured edge of absorption to 0.3 above it.", "The remaining notes are on the crystal's structure and ground state.", "The gap of a halide in r²SCAN+rVV10 is typically 25 to 35% too narrow, by our tests."], "caution": "Some of these results are doubtful; see the notes after them.", "values": {"refractive_index_at_long_wavelengths": 1.8, "electronic_permittivity": 3.24, "refractive_index_at_589_nm": 1.83, "refractive_index_at_589_nm_by_polarisation": {"across c": 1.83, "along c": 1.82}, "birefringence_at_long_wavelengths": 0.01, "birefringence_at_589_nm": 0.011, "abbe_number": 38, "onset_of_direct_absorption_at_1_per_μm_eV": 5.97, "onset_above_band_gap_eV": 0.05, "onset_of_direct_absorption_at_10_per_μm_eV": 6.27, "direct_absorption_at_589_nm_per_μm": 0, "efficiency_of_an_ideal_solar_cell_0.5_μm_thick_by_direct_absorption_percent": 0.0}, "structure": {"cell": {"a": 6.442, "c": 28.113}, "sites": [["Rb", "3a", 0, 0, 0], ["Na", "3b", 0, 0, 0.5], ["B", "6c", 0, 0, 0.2534], ["Br", "6c", 0, 0, 0.325], ["Br", "18f", 0.0259, 0.31, 0.7702]], "relaxed_in": "r²SCAN+rVV10", "starting_structure": "a calculated one from the Alexandria database"}, "ground_state": {"method": "r²SCAN+rVV10", "program": "dft", "energy_above_hull_meV_per_atom": 0, "magnetic_order": "none"}, "notes_on_the_results": {"notes": ["Every transition is moved up by 0.69 eV, which makes the least direct gap 5.91 eV, as in HSE06. That is also its band gap.", "The transition across r²SCAN+rVV10's least direct gap, at Γ, is allowed: its Kane energy 2|p|²/m is 1.53 eV, as a mean over polarisations (2.3 across c and 0.00 along c). That is summed over the 2 transitions within about 0.03 eV of the lowest.", "The polarisations' onsets lie close together: their spread, from where one reaches 1 per μm to where all do, is 0.01 eV.", "Up to 13 eV, the mean ε₂, smoothed by 0.1 eV, has peaks of 4.3 at 7.8 eV, 6.4 at 9.7 eV and 5.8 at 10.7 eV.", "Spin–orbit coupling, which is left out, narrows the least direct gap by 0.14 eV, and may move the onsets by as much."]}, "run_times": {"this_property": ["HSE06 single point with band energies (12 atoms, 25 k-points, bands at 6 k-points): 18 s on 16 vCPUs (Intel Xeon).", "r²SCAN+rVV10 single point with independent-particle optics (12 atoms, 49 k-points, 101 bands, k·p interpolation between the k-points): 50 s on 4 vCPUs (Intel Xeon).", "r²SCAN+rVV10 single point with independent-particle optics (12 atoms, 49 k-points, 1 k-point for the optics, 34 empty bands): 36 s on 4 vCPUs (Intel Xeon).", "Together these used 11 vCPU-minutes."]}}